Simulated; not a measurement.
{"formula": "RhAsS", "space_group": "Pca2_1", "property": "band gap", "method": {"name": "HSE06, without phonons or spin–orbit coupling, but for the values that name the coupling", "program": "dft", "known_error": "In our tests on 13 compounds of Ru, Rh or Os without moments, to which it gave under 2.3 eV, HSE06's gap was always wider than the measured one, by 0.35 eV on average."}, "notes": ["HSE06's band edges were sought on its k-mesh, at points where the ground state's bands lie at or near their edges, and where its own levels pointed to a narrower gap. So a place that symmetry doesn't fix is usually taken from those bands, and is only rough.", "Coordinates of k are in the reciprocal axes of the conventional cell."], "values": {"band_gap_eV": 1.86, "gap_type": "indirect", "valence_top_at": "near k = (0.4, 0.4, 0)", "conduction_bottom_at": "near k = (0.4, 0.5, 0.4)", "least_direct_gap_eV": 2.31, "least_direct_gap_at": "near k = (0.38, 0.35, 0.16)", "band_gap_with_spin_orbit_eV": 1.84}, "measured": ["Measured on RhAsS (phase not stated): band gap 1.2 eV."], "structure": {"cell": {"a": 5.808, "b": 5.818, "c": 5.8}, "sites": [["Rh", "4a", 0.0002, 0.2468, 0], ["As", "4a", 0.1145, 0.634, 0.1146], ["S", "4a", 0.1133, 0.1366, 0.3875]], "relaxed_in": "r²SCAN", "starting_structure": "a calculated one from the Open Quantum Materials Database"}, "ground_state": {"method": "r²SCAN", "program": "dft", "energy_above_hull_meV_per_atom": 0, "band_gap_eV": 1.36, "magnetic_order": "none"}, "notes_on_the_results": {"notes": ["The gap with spin–orbit coupling is HSE06's, less the 0.02 eV that the coupling takes from the gap in r²SCAN on this structure."]}, "run_times": {"this_property": ["HSE06 single point with band energies (12 atoms, 5×5×5 k-mesh, bands at 5 k-points): 1.9 min on 16 vCPUs (AMD EPYC).", "r²SCAN+SOC single point with band energies (12 atoms, 54 k-points, with a search for the band edges): 8.7 min on 16 vCPUs (Intel Xeon).", "Together these used 2.8 vCPU-hours.", "Of these, the runs added for a study of the band edges with spin–orbit coupling used 2.3 vCPU-hours."]}}